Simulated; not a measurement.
{"formula": "Zr6RuCu5", "space_group": "Cmmm", "property": "orbital make-up of the electronic states", "method": {"name": "r²SCAN, with Löwdin's projections of the states", "program": "our DFT code", "known_error": "In our tests on 61 crystals, our DFT code and VASP agreed within 0.05 eV on a centre and 1 point on a share nine times in ten, but another choice of orbitals often changes a share by 10 to 60% of itself, and typically moves a centre by 0.1 eV, or by 0.3 for an early metal's d and 0.7 for a metal's p."}, "notes": ["Our DFT code projects the states on free atoms' orbitals, made orthogonal by Löwdin's method, and our own script averages over energy, so counts and shares are approximate.", "A shell's centre is the mean energy of the middle 80% of its filled states, over all its element's atoms, and its marks are the means around their 10% and 90% points. Its count includes its share of the bonds, so a formally empty shell has one too.", "Energies are from the Fermi level, and states are counted down to −12 eV, or −17 for Zr 4d. A shell may have gaps between its marks, so its centre is a mean and needn't be a level. Weight in a distant band can pull a mark far out, and the centre too.", "Densities of states are of both spins, and are converged to about 5%, except beside narrow peaks and in dips. Those at the Fermi level are averaged over about 0.1 eV, so beside a steep edge they take in its tail.", "The rest of the states lies in shells that aren't named, such as most elements' outer s, or in no orbital, as between the atoms. Most metals' empty p shells aren't projected on, so their neighbours' counts and shares take in part of that weight."], "caution": "The crystal's structure or ground state is in some doubt; see the notes after the results.", "values": {"filled_shells": {"Zr 4d": {"electrons_per_atom": 3.2, "centre_eV": -2.1, "lower_mark_eV": -4.4, "upper_mark_eV": -0.2}, "Ru 4d": {"electrons_per_atom": 7.4, "centre_eV": -2.66, "lower_mark_eV": -4.0, "upper_mark_eV": -1.5}, "Cu 3d": {"electrons_per_atom": 9.6, "centre_eV": -3.34, "lower_mark_eV": -4.0, "upper_mark_eV": -2.4}}, "states_at_the_fermi_level_per_eV_per_atom": 0.84, "mean_states_per_eV_per_atom_in_ranges_from_the_fermi_level": {"−1.5 to 0 eV": 0.76, "−0.3 to 0 eV": 0.94, "0 to 0.3 eV": 0.75, "0 to 1.5 eV": 0.82}, "shares_at_the_fermi_level_percent": {"Zr 4d": 73, "Cu 3d": 10, "Ru 4d": 2, "the rest": 15}, "states_at_the_fermi_level_per_eV_per_atom_of_its_element": {"Zr 4d": 1.23, "Ru 4d": 0.24, "Cu 3d": 0.2}}, "structure": {"cell": {"a": 4.607, "b": 13.782, "c": 6.549}, "sites": [["Zr", "4k", 0, 0, 0.2477], ["Zr", "8n", 0, 0.3342, 0.2495], ["Ru", "2b", 0.5, 0, 0], ["Cu", "2c", 0.5, 0, 0.5], ["Cu", "4i", 0, 0.1694, 0], ["Cu", "4j", 0, 0.1633, 0.5]], "relaxed_in": "r²SCAN", "starting_structure": "a calculated one from the Alexandria database"}, "ground_state": {"method": "r²SCAN", "program": "our DFT code", "energy_above_hull_meV_per_atom": 51, "magnetic_order": "ferrimagnetic", "kind_of_order_is_decided_in_this_method": false}, "notes_on_the_results": {"notes": ["Within 1.5 eV of the Fermi level the density of states, per eV and atom and averaged over about 0.1 eV, is highest (1.21) at +1.30 eV. Within 1.5 eV of the Fermi level it is lowest (0.52) at the lower end of that range.", "The remaining notes are on the crystal's structure and ground state.", "The magnetic order is undecided, since the lowest states are too close to rank with confidence. DFT often gives a metal weak moments that the real one lacks, so this one's may not be real."]}, "run_times": {"this_property": ["Our DFT code, r²SCAN single point with density of states (12 atoms, 384 k-points, 2,250-point k-mesh for the density of states, spin-polarised): 88 s on 16 vCPUs (AMD EPYC)."]}}